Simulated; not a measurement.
{"formula": "La2Ti3O9", "space_group": "I23", "property": "Bader charges", "method": {"name": "r²SCAN, with Bader's analysis of the density", "program": "our DFT code", "known_error": "In our tests on over 100 crystals, our DFT code's and VASP's mean charges of an element differed by 0.01 e in the median, and by about 0.3 e at most, in perchlorates, where our DFT code's match a calculation with all the electrons."}, "notes": ["Sites are numbered by element in the order of the structure's list, and are given only where an element's atoms differ by 0.05 e or more.", "A Bader charge is not an oxidation state: in a salt it's usually smaller, and in an alloy it also counts how the atoms share the space.", "Our own script averages the atoms' charges, and gives any maximum of the density on a bond between two like atoms of a non-metal or metalloid to those atoms.", "The remaining notes are on the crystal's structure and ground state.", "The gap in r²SCAN is typically 20 to 30% too narrow, by our tests."], "caution": "The crystal's structure or ground state is in some doubt; see the notes after the results.", "structure": {"cell": {"a": 9.071}, "sites": [["La", "8c", 0.1962, 0.1962, 0.1962], ["Ti", "12e", 0.3437, 0.5, 0], ["O", "12d", 0.3579, 0, 0], ["O", "24f", 0.0288, 0.3234, 0.7129]], "relaxed_in": "r²SCAN", "starting_structure": "a calculated one from the Materials Project"}, "values": {"mean_charges_e": {"La": 2.22, "Ti": 2.32, "O": -1.27}, "charges_of_unlike_sites_e": {"O1": -1.22, "O2": -1.29}, "mean_basin_volumes_Å3": {"La": 19.9, "Ti": 6.8, "O": 13.4}}, "ground_state": {"method": "r²SCAN", "program": "our DFT code", "energy_above_hull_meV_per_atom": 103, "magnetic_order": "none"}, "notes_on_the_results": {"notes": ["The basins leave out 3% of the cell, where the density is under 0.001 electrons per bohr³.", "The remaining notes are on the crystal's structure and ground state.", "Another structure of this formula, one from the Materials Project in space group C2, lies 72 meV per atom below the crystal."]}, "run_times": {"this_property": ["Our DFT code, r²SCAN single point with Bader charges (28 atoms, 5×5×5 k-mesh): 52 s on 4 vCPUs (Intel Xeon)."]}}